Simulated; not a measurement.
{"formula": "Cd", "space_group": "P6_3/mmc", "property": "the elastic constants, and the bulk, shear and Young's moduli", "method": {"name": "small strains, starting from the crystal as relaxed in MS2", "program": "VASP 6.6.1", "run_in": "MS2", "as_run": ["VASP strained the relaxed crystal, in MS2."], "by_quantity": ["bulk modulus: MS2, Hill's mean"], "in_general": "The cell is strained slightly along each independent direction, its atoms are relaxed, and the elastic constants are read from the stresses, in the ground state's own method and magnetic order. The moduli are Hill's means for a dense polycrystal at 0 K. They say how a perfect crystal gives at first, and nothing of when it yields or breaks. Our DFT code, VASP or ABINIT gives the forces and stresses, and our own scripts fit the constants to them. Outside our DFT code they also relax the atoms, and they correct VASP's stress for its cutoff."}, "notes": ["VASP strained the relaxed crystal, in MS2."], "values": {"bulk_modulus_in_GPa": 59, "shear_modulus_in_GPa": 29, "Young's_modulus_in_GPa": 74}, "structure": {"cell": {"a": 2.945, "c": 5.567}, "sites": [["Cd", "2c", "1/3", "2/3", 0.25]], "relaxed_in": "MS2", "starting_structure": "a measured one from the Crystallography Open Database"}, "notes_on_the_results": {"notes": ["Elastic constants in GPa (atoms relaxed under strains of about 2%, x along a and y in the plane of a and b): C₁₁ = 141, C₁₂ = 50.4, C₁₃ = 40.5, C₃₃ = 55.1, C₄₄ = 21.2.", "A polycrystal, by Hill's mean: bulk modulus 59.3 GPa, shear modulus 28.6 GPa, Young's modulus 73.8 GPa, Poisson's ratio 0.29."]}, "run_times": {"this_calculation": ["The learned potential PET-OMat, finite-difference Hessian to precondition DFT's relaxation, 4 runs (2 atoms): 1 to 8 s each on 4 vCPUs (Intel Xeon), summing to 18 s.", "VASP, MS2 relaxation in a fixed cell for the elastic constants, 2 runs (2 atoms, 11,760 k-points, 1 step): 64 to 67 s each on 16 vCPUs (AMD EPYC).", "VASP, MS2 relaxation in a fixed cell for the elastic constants, 2 runs (2 atoms, 11,760 k-points, 3 steps): 8.2 to 9.2 min each on 32 vCPUs (Intel Xeon).", "Together these used 9.9 vCPU-hours."]}}